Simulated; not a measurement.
{"formula": "GaC4N2H4Cl3", "space_group": "C2/c", "property": "spin–orbit splittings at the band edges", "method": {"name": "r²SCAN with spin–orbit coupling", "program": "dft", "known_error": "In our tests on 11 semiconductors with no atom heavier than tellurium, r²SCAN's split-off energies were typically 5% under the measured ones (in Carrier and Wei, arXiv:cond-mat/0403409), while its gaps are usually too narrow, and its spin splittings have had only one test against measurement (Sakano et al., arXiv:1205.3005)."}, "notes": ["The bands, and so the gap, were made self-consistent with spin–orbit coupling, with no atom moved.", "The crystal has an inversion, which with time reversal keeps every level twofold, so no band's spins are split.", "Coordinates of k are in the reciprocal axes of the conventional cell.", "The remaining notes are on the crystal's structure and ground state.", "The gap in r²SCAN+rVV10 is typically 20 to 30% too narrow, by our tests."], "structure": {"cell": {"a": 10.996, "b": 6.298, "c": 11.473, "beta": 101.4}, "sites": [["Ga", "4e", 0, 0.2205, 0.25], ["C", "8f", 0.1699, 0.0883, 0.4858], ["C", "8f", 0.2367, 0.3966, 0.4139], ["N", "8f", 0.1572, 0.2345, 0.4002], ["H", "8f", 0.1062, 0.0445, 0.9737], ["H", "8f", 0.2259, 0.4844, 0.8446], ["Cl", "4e", 0, 0.8728, 0.25], ["Cl", "8f", 0.1098, 0.3799, 0.135]], "relaxed_in": "r²SCAN+rVV10", "starting_structure": "a measured one from the Crystallography Open Database"}, "values": {"r²SCAN_gap_without_the_coupling_eV": 3.49, "r²SCAN_gap_with_the_coupling_eV": 3.48, "valence_top_at": "near k = (1, 0.19, 0)", "conduction_bottom_at": "zone-boundary point k = (0.5, 0.5, −0.5)", "valence_spin_splitting_meV": 0, "valence_spin_splitting_coefficient_α_eV_Å": 0, "conduction_spin_splitting_meV": 0, "conduction_spin_splitting_coefficient_α_eV_Å": 0}, "ground_state": {"method": "r²SCAN+rVV10", "program": "dft", "energy_above_hull_meV_per_atom": 205, "magnetic_order": "none"}, "notes_on_the_results": {"notes": ["Without the coupling, neither edge is a threefold level that lies clear of the other bands, so no split-off energy is given."]}, "run_times": {"this_property": ["r²SCAN single point (28 atoms, 24 k-points): 10 s on 4 vCPUs (AMD EPYC).", "r²SCAN single point (28 atoms, 108 k-points): 11 s on 16 vCPUs (AMD EPYC).", "r²SCAN single point with band energies, 3 runs (28 atoms, 24 k-points): from 7 s (bands at 32 k-points) to 16 s (bands at 79 k-points) on 16 vCPUs (AMD EPYC), summing to 30 s.", "r²SCAN+SOC single point with band energies (28 atoms, 24 k-points, with a search for the band edges over many further k-points): 16 s on 16 vCPUs (AMD EPYC).", "Together these used 16 vCPU-minutes."]}}